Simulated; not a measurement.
{"formula": "InAlMoO6", "space_group": "P4_2nm", "property": "lattice thermal conductivity", "of": {"temperature_K": 300}, "method": {"name": "the phonons' Boltzmann equation with three-phonon, four-phonon and isotope scattering, and wave-like tunnelling between branches, on forces from r²SCAN", "program": "The DFT code, phono3py 4.13 and FourPhonon 1.3, with our own scripts for the force constants", "known_error": "In our test of r²SCAN near 300 K on 44 crystals that are bonded in three dimensions, it lay typically 13% above single crystals' measured values and 50% above polycrystals', and one in ten was off by a factor of 2."}, "notes": ["In and Al are ordered here on sites with like surroundings, over which a real sample may mix them at random. The conductivity is the ordered model's. Scattering by disorder is left out, so the disordered alloy's may be several times lower, above all where it mixes unlike masses.", "The conductivity is a mean over directions, for the perfect lattice as it is at 0 K, whether or not that survives to this temperature.", "The force constants were fitted to the forces in 78 randomly displaced supercells, with Born charges found by perturbation theory with r²SCAN.", "The strongest bonds set the cubic forces' share, which says little of a loosely held atom.", "The carriers' medians are weighted by the heat that each mode carries, and that of the free path needn't be the product of the other two. These medians follow whichever modes still carry the heat, so more scattering can raise them.", "Branches are counted from the lowest at each wavevector.", "The phonons' mesh has 405 wavevectors, and a listed mode's share of the heat is that of all its equivalent wavevectors together. The modes nearest Γ also stand for the longer waves that the mesh misses, so their shares, and those of the lowest frequencies, depend on the mesh.", "Tunnelling between branches is in the conductivity, and is left out of the shares of the heat and of the medians.", "Wavevectors q are in the reciprocal axes of the conventional cell.", "The remaining notes are on the crystal's structure and ground state.", "The gap in r²SCAN is typically 20 to 30% too narrow, by our tests."], "structure": {"cell": {"a": 4.645, "c": 9.054}, "sites": [["In", "2a", 0, 0, 0], ["Al", "2a", 0, 0, 0.33], ["Mo", "2a", 0, 0, 0.6676], ["O", "4c", 0.1791, 0.1791, 0.4946], ["O", "4c", 0.2074, 0.2074, 0.1806], ["O", "4c", 0.2108, 0.2108, 0.8076]], "relaxed_in": "r²SCAN", "starting_structure": "a calculated one from the Alexandria database"}, "values": {"conductivity_W_per_m_K": 7.7, "conductivity_by_axis_W_per_m_K": {"a": 8.2, "b": 8.2, "c": 6.7}, "isotopically_pure_conductivity_W_per_m_K": 7.8, "conductivity_in_100_nm_grains_W_per_m_K": 5.4, "conductivity_by_axis_within_one_100_nm_grain_W_per_m_K": {"a": 6.0, "b": 6.0, "c": 4.2}, "frequency_below_which_heat_is_carried_in_100_nm_grains_cm-1": {"50%": 102, "90%": 242}, "percent_of_heat_by_the_lowest_three_branches_in_100_nm_grains": 54, "lattice_thermal_diffusivity_mm2_per_s": 2.8, "isochoric_heat_capacity_MJ_per_m3_K": 2.77, "heat_carriers": {"median_free_path_nm": 25, "median_speed_km_per_s": 3.4, "median_lifetime_ps": 7.0, "percent_of_heat_capacity_that_carries_half_the_heat": 1.0}, "frequency_below_which_heat_is_carried_cm-1": {"50%": 79, "90%": 197}, "percent_of_heat_by_frequency_cm-1": {"0 to 50": 23, "50 to 100": 40, "100 to 150": 20, "150 to 200": 7, "200 to 250": 3, "250 to 300": 2, "over 300": 4}, "percent_of_heat_by_branch": {"1": 26, "2": 21, "3": 19, "4": 7, "5": 7, "6": 3, "7 to 54": 17}, "modes_that_carry_the_most_heat": [{"branch": 3, "at": "q = (0, 0, 1/5)", "equivalent_wavevectors": 2, "frequency_cm-1": 64, "speed_km_per_s": 8.5, "lifetime_ps": 28, "percent_of_heat": 5.1}, {"branch": 1, "at": "q = (1/9, 0, 0)", "equivalent_wavevectors": 4, "frequency_cm-1": 30, "speed_km_per_s": 3.7, "lifetime_ps": 65, "percent_of_heat": 5.0}, {"branch": 1, "at": "q = (1/9, 0, 1/5)", "equivalent_wavevectors": 8, "frequency_cm-1": 45, "speed_km_per_s": 4.0, "lifetime_ps": 30, "percent_of_heat": 4.4}, {"branch": 3, "at": "q = (1/9, 0, 0)", "equivalent_wavevectors": 4, "frequency_cm-1": 55, "speed_km_per_s": 6.4, "lifetime_ps": 18, "percent_of_heat": 4.2}, {"branch": 2, "at": "q = (1/9, 0, 1/5)", "equivalent_wavevectors": 8, "frequency_cm-1": 52, "speed_km_per_s": 4.8, "lifetime_ps": 15, "percent_of_heat": 3.2}, {"branch": 2, "at": "q = (1/9, 0, 0)", "equivalent_wavevectors": 4, "frequency_cm-1": 45, "speed_km_per_s": 5.4, "lifetime_ps": 18, "percent_of_heat": 3.0}, {"branch": 2, "at": "q = (1/9, 1/9, 1/5)", "equivalent_wavevectors": 8, "frequency_cm-1": 63, "speed_km_per_s": 4.6, "lifetime_ps": 14, "percent_of_heat": 2.5}, {"branch": 1, "at": "q = (1/9, 1/9, 1/5)", "equivalent_wavevectors": 8, "frequency_cm-1": 42, "speed_km_per_s": 3.0, "lifetime_ps": 31, "percent_of_heat": 2.4}], "heat_capacity_weighted_anharmonic_linewidth_percent_of_frequency": 2.1, "cubic_forces_at_classical_thermal_displacements_percent_of_harmonic": 13, "four_phonon_percent_of_heat_carrying_phonons_scattering": 4, "tunnelling_percent_of_conductivity": 8}, "ground_state": {"method": "r²SCAN", "program": "dft", "energy_above_hull_meV_per_atom": 84, "magnetic_order": "none"}, "notes_on_the_results": {"notes": ["The conductivity would be 4% higher without four-phonon scattering, and unchanged in the relaxation-time approximation.", "Our own correction for the longest sound waves, which phono3py's mesh samples poorly, gives 14% of the conductivity.", "The grains' walls are taken to scatter every phonon. The conductivity in grains includes 0.62 W/(m K) of tunnelling, which was calculated again with the walls' scattering added to the modes' widths. The values by axis within one grain include tunnelling.", "Tunnelling isn't calculated again for the mean values without four-phonon scattering and with one isotope of each element, but is held at 0.62 W/(m K).", "By the fitted force constants, the lowest optical mode at Γ is 82 cm⁻¹, moving the atoms mostly perpendicular to c, with 61% of its kinetic energy on In and 31% on Mo; and the lowest mode of the waves that double the cell, at Z, is 57 cm⁻¹, moving the atoms mostly perpendicular to c, with 38% of its kinetic energy on In, 32% on Mo and 23% on O. A mode can be low because its atoms are heavy, so these shares needn't show which atom is held most loosely.", "A separate calculation of its harmonic spectrum, by frozen waves, found no imaginary mode at its own wavevectors."]}, "run_times": {"this_property": ["Drawing of randomly displaced supercells: 3 s on 4 vCPUs (Intel Xeon).", "r²SCAN single point, 82 runs: from 5 s (54 atoms, 12 k-points) to 66 s (90 atoms, 3×3×3 k-mesh) on 16 vCPUs, summing to 25 min.", "r²SCAN DFPT permittivity and Born charges with their ground state (18 atoms, 72 k-points, further k-points of its own for the field's response): 31 s on 16 vCPUs (Intel Xeon).", "phono3py and FourPhonon, phonon Boltzmann transport with three-phonon scattering and randomly sampled four-phonon processes, after a fit of force constants to given forces (18 atoms, 405 three-phonon q-points): 3.2 min on 16 vCPUs (Intel Xeon).", "Together these used 7.7 vCPU-hours."]}}